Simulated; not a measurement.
{"formula": "Na2U2SnSe6", "space_group": "C2/m", "property": "magnetic ground state among collinear orders", "method": {"name": "r²SCAN+rVV10", "program": "dft", "known_error": "On compounds of Ce, Yb and the actinides in our tests, it told rightly whether a magnet has a net moment or is an antiferromagnet in 29 of 41, and gave moments to 30 of 43 that have no magnetic order. Its competing phases and elements may have used any of our builds. Put on one zero, their energies agreed within 0.13 meV per atom in nine of ten, but about one magnetic run in fifty ended in another state."}, "notes": ["The moments are spins alone, and a site's is that within a sphere whose radius is about 0.4 of its atom's shortest bond.", "A label such as Se1 counts that element's sites, in the structure's order.", "The values with spin–orbit coupling rest on a further run, with no atom moved and the spins started along c. All the others leave it out. A small change in an actinide's spin doesn't show that the coupling matters little.", "The polarisation is averaged over about 0.1 eV.", "A partly filled 5f shell has several states in r²SCAN, and a calculation can end in one that is up to 0.1 eV per atom above the lowest, with another gap and another ranking of the magnetic orders.", "The moments on uranium are the spins alone, without the orbital moment, which opposes the spin and is usually as large or larger. The real moments on uranium, and their order, may be quite different, or they may vanish.", "The ground state's two gaps alone don't show whether spin–orbit coupling has inverted the bands.", "r²SCAN+rVV10 can give a metal moments that are too large, or that the real one lacks, and can choose the wrong order."], "caution": "Some of these results are doubtful; see the notes after them.", "structure": {"cell": {"a": 7.241, "b": 12.656, "c": 7.127, "beta": 108.95}, "sites": [["Na", "4g", 0, 0.1596, 0], ["U", "4h", 0, 0.3345, 0.5], ["Sn", "2c", 0, 0, 0.5], ["Se", "4i", 0.2747, 0, 0.2645], ["Se", "8j", 0.247, 0.1758, 0.7314]], "relaxed_in": "r²SCAN+rVV10", "starting_structure": "a calculated one from the Alexandria database"}, "values": {"magnetic_order": "ferromagnetic", "kind_of_order_is_decided_in_this_method": false, "net_moment_μB_per_formula_unit": 4.0, "magnetisation_T": 0.15, "site_moments_μB": {"U": 2.05, "Se1": -0.08, "Se2": -0.08}, "spin_polarisation_at_fermi_level_percent": 100, "whole_band_gap_of_the_insulating_spin_eV": 2.02, "with_spin_orbit": {"sizes_of_spin_moments_μB": {"U": 1.9}, "net_spin_moment_μB_per_formula_unit": 3.78}, "without_it_on_the_same_k_points": {"sizes_of_spin_moments_μB": {"U": 2.05}, "net_spin_moment_μB_per_formula_unit": 4.0}, "list_of_orders": [{"order": "spins opposed in none of the U–U pairs at 4.19 Å, none at 4.21 Å and all at 7.13 Å", "energy_meV_per_magnetic_atom": 0.0}, {"order": "parallel spins", "energy_meV_per_magnetic_atom": 0}, {"order": "spins opposed in none of the U–U pairs at 4.19 Å, half at 4.21 Å and none at 7.13 Å", "energy_meV_per_magnetic_atom": 18.1}, {"order": "spins opposed in none of the U–U pairs at 4.19 Å, half at 4.21 Å and all at 7.13 Å", "energy_meV_per_magnetic_atom": 18.2}, {"order": "spins opposed in all of the U–U pairs at 4.19 Å, none at 4.21 Å and none at 7.13 Å", "energy_meV_per_magnetic_atom": 18.6}]}, "ground_state": {"method": "r²SCAN+rVV10", "program": "dft", "energy_above_hull_meV_per_atom": 19}, "notes_on_the_results": {"notes": ["By their coarse meshes of k-points, the list's energies can be several meV off.", "The magnetic order is undecided, since the lowest states are too close to rank with confidence. One of them has opposed spins and no net moment, and the values are for another.", "This is the lowest state found from 14 collinear starts. The list's distances and energies, per U, are from rougher runs with fewer k-points, on the structure relaxed from parallel spins. With the full k-points, and relaxed only where that promised a gain, the best other state lies 0.2 meV per U higher. The list leaves out further states, from +18.8 up.", "It is a half-metal, with its gap in the minority spin. r²SCAN puts the filled 5f levels of uranium too high and the empty ones too low, which can close a gap, and then makes its magnetic order and spin polarisation unreliable."]}}